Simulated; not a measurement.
{"formula": "VRhIrZn", "space_group": "F-43m", "property": "orbital make-up of the electronic states", "method": {"name": "r²SCAN, with Löwdin's projections of the states", "program": "our DFT code", "known_error": "In our tests on 61 crystals, our DFT code and VASP agreed within 0.05 eV on a centre and 1 point on a share nine times in ten, but another choice of orbitals often changes a share by 10 to 60% of itself, and typically moves a centre by 0.1 eV, or by 0.3 for an early metal's d and 0.7 for a metal's p."}, "notes": ["Our DFT code projects the states on free atoms' orbitals, made orthogonal by Löwdin's method, and our own script averages over energy, so counts and shares are approximate.", "A shell's centre is the mean energy of the middle 80% of its filled states, over all its element's atoms, and its marks are the means around their 10% and 90% points. Its count includes its share of the bonds, so a formally empty shell has one too.", "In our tests against measurement (in arXiv:1505.05245 and arXiv:2007.11150), r²SCAN put the d states of Zn and Cd 1.6 to 3.2 eV too high.", "Energies are from the Fermi level, and states are counted down to −12 eV, or −17 for V 3d and Zn 3d. A shell may have gaps between its marks, so its centre is a mean and needn't be a level. Weight in a distant band can pull a mark far out, and the centre too.", "Densities of states are of both spins, and are converged to about 5%, except beside narrow peaks and in dips. Those at the Fermi level are averaged over about 0.1 eV, so beside a steep edge they take in its tail.", "The rest of the states lies in shells that aren't named, such as most elements' outer s, or in no orbital, as between the atoms. Most metals' empty p shells aren't projected on, so their neighbours' counts and shares take in part of that weight.", "These states are calculated without spin–orbit coupling, which would split Ir 5d.", "The remaining notes are on the crystal's structure and ground state.", "r²SCAN can give a metal moments that are too large, or that the real one lacks, and can choose the wrong order."], "structure": {"cell": {"a": 6.003}, "sites": [["V", "4a", 0, 0, 0], ["Rh", "4c", 0.25, 0.25, 0.25], ["Ir", "4d", 0.75, 0.75, 0.75], ["Zn", "4b", 0.5, 0.5, 0.5]], "relaxed_in": "r²SCAN", "starting_structure": "a calculated one from the Alexandria database"}, "values": {"filled_shells": {"V 3d": {"electrons_per_atom": 3.8, "centre_eV": -2.89, "lower_mark_eV": -5.5, "upper_mark_eV": -0.4}, "Rh 4d": {"electrons_per_atom": 8.4, "centre_eV": -3.31, "lower_mark_eV": -5.7, "upper_mark_eV": -1.5}, "Ir 5d": {"electrons_per_atom": 8.1, "centre_eV": -3.61, "lower_mark_eV": -6.0, "upper_mark_eV": -1.7}, "Zn 3d": {"electrons_per_atom": 10.0, "centre_eV": -7.6, "lower_mark_eV": -7.8, "upper_mark_eV": -6.4}}, "states_at_the_fermi_level_per_eV_per_atom": 0.85, "mean_states_per_eV_per_atom_in_ranges_from_the_fermi_level": {"−1.5 to 0 eV": 0.43, "−0.3 to 0 eV": 0.76, "0 to 0.3 eV": 0.94, "0 to 1.5 eV": 1.27}, "shares_at_the_fermi_level_percent": {"V 3d": 57, "Rh 4d": 21, "Ir 5d": 16, "the rest": 6}, "states_at_the_fermi_level_per_eV_per_atom_of_its_element": {"V 3d": 1.91, "Rh 4d": 0.71, "Ir 5d": 0.55, "Zn 3d": 0.01}}, "ground_state": {"method": "r²SCAN", "program": "our DFT code", "energy_above_hull_meV_per_atom": 78, "magnetic_order": "ferromagnetic"}, "notes_on_the_results": {"notes": ["Within 1.5 eV of the Fermi level the density of states, per eV and atom and averaged over about 0.1 eV, is highest (1.69) at +0.70 eV. Within 1.5 eV of the Fermi level it is lowest (0.093) at −0.55 eV."]}, "run_times": {"this_property": ["Our DFT code, r²SCAN single point with density of states (4 atoms, 10×10×10 k-mesh, 19×19×19 k-mesh for the density of states, spin-polarised): 65 s on 4 vCPUs (Intel Xeon)."]}}